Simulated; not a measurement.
{"formula": "Mo2Cr", "space_group": "P-3m1", "property": "orbital make-up of the electronic states", "method": {"name": "r²SCAN, with Löwdin's projections of the states", "program": "our DFT code", "known_error": "In our tests on 61 crystals, our DFT code and VASP agreed within 0.05 eV on a centre and 1 point on a share nine times in ten, but another choice of orbitals often changes a share by 10 to 60% of itself, and typically moves a centre by 0.1 eV, or by 0.3 for an early metal's d and 0.7 for a metal's p."}, "notes": ["Our DFT code projects the states on free atoms' orbitals, made orthogonal by Löwdin's method, and our own script averages over energy, so counts and shares are approximate.", "A shell's centre is the mean energy of the middle 80% of its filled states, over all its element's atoms, and its marks are the means around their 10% and 90% points. Its count includes its share of the bonds, so a formally empty shell has one too.", "Energies are from the Fermi level, and states are counted down to −17 eV. A shell may have gaps between its marks, so its centre is a mean and needn't be a level. Weight in a distant band can pull a mark far out, and the centre too.", "Densities of states are of both spins, and are converged to about 5%, except beside narrow peaks and in dips. Those at the Fermi level are averaged over about 0.1 eV, so beside a steep edge they take in its tail.", "The rest of the states lies in shells that aren't named, such as most elements' outer s, or in no orbital, as between the atoms. Most metals' empty p shells aren't projected on, so their neighbours' counts and shares take in part of that weight.", "The remaining notes are on the crystal's structure and ground state.", "r²SCAN puts the magnetic metals Cr, Fe and Co too low in energy beside many of their compounds, so one that has been made can seem unstable, most of all where that element is among its competing phases.", "r²SCAN can give a metal moments that are too large, or that the real one lacks, and can choose the wrong order."], "structure": {"cell": {"a": 4.382, "c": 2.668}, "sites": [["Mo", "2d", "1/3", "2/3", 0.3431], ["Cr", "1a", 0, 0, 0]], "relaxed_in": "r²SCAN", "starting_structure": "a calculated one from the Alexandria database"}, "values": {"filled_shells": {"Mo 4d": {"electrons_per_atom": 5.2, "centre_eV": -2.78, "lower_mark_eV": -4.6, "upper_mark_eV": -1.0}, "Cr 3d": {"electrons_per_atom": 4.9, "centre_eV": -2.33, "lower_mark_eV": -4.0, "upper_mark_eV": -0.9}}, "states_at_the_fermi_level_per_eV_per_atom": 0.32, "mean_states_per_eV_per_atom_in_ranges_from_the_fermi_level": {"−1.5 to 0 eV": 0.85, "−0.3 to 0 eV": 0.33, "0 to 0.3 eV": 0.34, "0 to 1.5 eV": 0.93}, "shares_at_the_fermi_level_percent": {"Mo 4d": 50, "Cr 3d": 30, "the rest": 20}, "states_at_the_fermi_level_per_eV_per_atom_of_its_element": {"Mo 4d": 0.24, "Cr 3d": 0.29}}, "ground_state": {"method": "r²SCAN", "program": "our DFT code", "energy_above_hull_meV_per_atom": 106, "magnetic_order": "antiferromagnetic"}, "notes_on_the_results": {"notes": ["Within 1.5 eV of the Fermi level the density of states, per eV and atom and averaged over about 0.1 eV, is highest (1.62) at +0.85 eV. Within 1.5 eV of the Fermi level it is lowest (0.32) at −0.10 eV."]}, "run_times": {"this_property": ["Our DFT code, r²SCAN single point with density of states (6 atoms, 567 k-points, 3,468-point k-mesh for the density of states, spin-polarised): 22 s on 16 vCPUs (Intel Xeon)."]}}